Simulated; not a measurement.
{"formula": "TiSn(BO3)2", "space_group": "R-3", "property": "refractive index and optical absorption", "method": {"name": "r²SCAN by independent particles, moved to HSE06's gap, without excitons, local fields, phonons or spin–orbit coupling", "program": "dft", "known_error": "In our tests on 54 crystals with direct gaps over 1.2 eV, it missed the refractive index measured below the gap by 3% on average, while Abbe numbers were about a quarter too high, and absorption near the edge was often only half the measured."}, "notes": ["The onsets share the error of HSE06's gap. In our tests on 25 oxides of early transition metals to which it gave 2 to 4 eV, HSE06 missed the measured gap, mostly an edge of absorption, by 0.4 eV on average, and was usually too wide.", "Coordinates of k are in the reciprocal axes of the conventional cell.", "The remaining notes are on the crystal's structure and ground state.", "The gap in r²SCAN is typically 20 to 30% too narrow, by our tests."], "structure": {"cell": {"a": 4.898, "c": 16.073}, "sites": [["Ti", "3a", 0, 0, 0], ["Sn", "3b", 0, 0, 0.5], ["B", "6c", 0, 0, 0.264], ["O", "18f", 0.0266, 0.4233, 0.4048]], "relaxed_in": "r²SCAN", "starting_structure": "a calculated one, made by putting other elements into a structure from the Materials Project or the Crystallography Open Database and relaxing it with the learned potential PET-OMat"}, "values": {"refractive_index_at_long_wavelengths": 2.2, "electronic_permittivity": 4.83, "refractive_index_at_589_nm": 2.33, "refractive_index_at_589_nm_by_polarisation": {"across c": 2.34, "along c": 2.31}, "birefringence_at_long_wavelengths": 0.047, "birefringence_at_589_nm": 0.026, "abbe_number": 9.9, "onset_of_direct_absorption_at_1_per_μm_eV": 3.24, "onset_above_band_gap_eV": 0.06, "onset_of_direct_absorption_at_10_per_μm_eV": 3.3, "direct_absorption_at_589_nm_per_μm": 0, "efficiency_of_an_ideal_solar_cell_0.5_μm_thick_by_direct_absorption_percent": 2.6}, "ground_state": {"method": "r²SCAN", "program": "dft", "energy_above_hull_meV_per_atom": 66, "magnetic_order": "none"}, "notes_on_the_results": {"notes": ["Every transition is moved up by 0.97 eV, which makes the least direct gap 3.24 eV, as in HSE06. The band gap in HSE06 is 3.17 eV, and without phonons nothing is absorbed between the two.", "The transition across r²SCAN's least direct gap, at a point near k = (0.32, 0.11, 0.58), is weak: its Kane energy 2|p|²/m is 0.21 eV, as a mean over polarisations (0.10 across c and 0.43 along c). No transition at that point up to 3.0 eV higher has a mean Kane energy of 1 eV. But absorption is strong just above that gap, so the transition across the least direct gap doesn't describe the edge.", "Up to 10 eV, the mean ε₂, smoothed by 0.1 eV, has peaks of 7.3 at 3.5 eV, 6.0 at 5.7 eV, 5.8 at 6.7 eV and 5.5 at 8.7 eV.", "Sunlight (AM1.5G) offers 1.1 mA/cm² above the band gap of 3.17 eV, of which a film 500 nm thick on a mirror, with no reflection at its front, absorbs 1.0 by direct transitions. With only the radiative loss of a perfect absorber with that gap, a film's efficiency would be 2.6%."]}, "run_times": {"this_property": ["HSE06 single point with band energies (10 atoms, 98 k-points, bands at 4 k-points): 14 s on 16 vCPUs (Intel Xeon).", "r²SCAN single point with independent-particle optics, 2 runs (10 atoms, 196 k-points): 6 s (1 k-point for the optics, 20 empty bands) and 1.7 min (32 empty bands, k·p interpolation between the k-points) on 4 vCPUs.", "Together these used 11 vCPU-minutes."]}}